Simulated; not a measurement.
{"material": "PdGe on InAlAs₂(001)", "family": "semiconductors under one contact", "design": {"semiconductor": "InAlAs2", "face": "(001)", "contact": "PdGe"}, "name": "PdGe on InAlAs₂(001)", "semiconductor": "InAlAs2", "semiconductor_face": "(001)", "contact": "PdGe", "contact_structure": "MnP type", "contact_space_group": "Pnma", "spin": "none, so any magnetic order is left out", "terminating_element": null, "segregated_element": null, "method": "Periodic cells of alternating semiconductor and contact, each with two interfaces and its own orientation of the contact, which takes the strain. The learned potential PET-MAD chose each cell's endings and arrangement. Our DFT code then relaxed all but the semiconductor's middle in r²SCAN (PAW, 480 eV). A barrier joins r²SCAN's Fermi level to the bulk's HSE06 band edges through the electrostatic potential in that middle, with spin–orbit coupling in the valence edge. It and the interface energy are means of the cell's two interfaces. The interface energy is against the bulk semiconductor and the strained contact, whose strain energy is the learned potential's, at the chemical potentials given, which are in the middle of any range that is left free, and against the pure element for any added atoms. That with no reservoir has each cell at the potentials that favour it least, of those that the two crystals allow with the difference between the two mixed elements held as given. A relaxation has settled once its forces are under 0.12 eV/Å and the next step promises under 0.03 eV, or once they are under 0.35 eV/Å and two steps have gained under 0.03 eV.", "check_against_measurements": {"summary": "The calculated electron barriers were compared with 84 published values, for cleanly laid metals and a few silicides on 16 semiconductors, and their difference between two semiconductors under one contact was 0.42 eV off (root mean square), or 0.38 eV without two partly finished cases. Diamond, SiC, GaN and ZnO were then set aside, as their barriers had been 0.6 to 1.2 eV off in separate checks of changing the contact, and on the other eleven it was 0.30 eV off, against 0.58 eV for predicting none, with barriers that were 0.16 eV too low on average, and nearly 0.4 eV on ZnS, ZnTe and CdTe. The difference between two contacts on one III–V crystal was worse than predicting none, and so was that between two nitrides or other such compounds on Si or Ge. On Ge, counting a later comparison, six of the seven contacts that were calculated under 0.35 eV measure 0.49 to 0.60. The ordered alloys, InAs, GaSb, AlSb, AlP, BP, BAs, BeTe, CdSe, the polar faces of CdS, compound contacts on any of these but Si and Ge, hole barriers, interface energies and the effect of changing the face are unchecked.", "properties": {"electron barrier": {"bar": "missed, with an error in a change of 0.42 eV, against a bar of 0.40 and 1.50 for predicting no change, once two partly finished cases are counted", "least_change_taken_as_resolved": "0.45 eV"}}, "failed": {"a barrier's change between two contacts on one III–V crystal": "an error in a change of 0.22 eV, against a bar of 0.40 and 0.17 for predicting no change", "a barrier's change between two nitrides or other such compounds on Si or Ge": "an error in a change of 0.36 eV, against a bar of 0.40 and 0.26 for predicting no change"}}, "notes": ["arsenic's chemical potential is against its layers as r²SCAN relaxed them, which lie much further apart than in grey arsenic", "every interface is clean and at 0 K; the search lets the outer 3 to 4 Å of each crystal mix, which for a reactive metal can take up most or all of the contact, as that may be only 11 Å thick", "the search is short and can miss the lowest arrangement, and the barriers have no image lowering or band bending", "the k-mesh is shifted to leave out the zone's centre, so states at a band's very edge aren't sampled; a negative barrier means that the Fermi level lies in the band, and its size is rough", "VASP supplied the band edges' small steps from the k-mesh to the true extrema, and the spin–orbit shift", "the two mixed elements' chemical potentials differ as the energies of formation of InAs and AlAs do, or as nearly as the contact allows", "InAlAs₂ is an ordered crystal, which stands for the alloy with equal parts"], "caution": "Some of these results are doubtful; see the notes after them.", "electron_barrier_eV": 0.63, "hole_barrier_eV": 0.73, "hse06_band_gap_eV": 1.36, "interface_energy_J_per_m2": 0.79, "interface_energy_with_no_reservoir_J_per_m2": 1.31, "values_are": "means over the cells", "cells_without_a_result": 0, "barrier_standard_error_eV": 0.07, "barrier_standard_error_is": "from the 0.14 eV by which such a contact's cells usually scatter", "chemical_potentials_against_the_elements_eV": {"In": -0.37, "Al": -0.85, "As": -0.37, "Pd": -0.42, "Ge": -0.42}, "cells": [{"contact_face": "(001)", "contact_strains_percent": [1.7, -0.9], "area_angstrom2": 103.6, "formula": "Al24As48Ge50In32Pd62", "electron_barrier_eV": 0.68, "hole_barrier_eV": 0.68, "interface_energy_J_per_m2": 0.75, "depth_of_the_deepest_atom_whose_bonding_differs_from_the_bulks_angstrom": 4.5, "k_mesh": [4, 2, 1], "largest_force_eV_per_angstrom": 0.091, "relaxation_settled": true, "thickest_mixed_layer_angstrom": 1.1, "contact_atoms": 112, "contact_atoms_over_3.6_angstrom_from_the_semiconductors": 83, "structure_from_the_learned_potential": {"lattice_angstrom": [[4.156, 4.156, 0.0], [-12.467, 12.467, 0.0], [1.036, -0.903, 43.146]], "species": ["Pd", "Pd", "Pd", "Pd", "Pd", "Ge", "Ge", "Ge", "Ge", "Ge", "Ge", "Ge", "Ge", "Ge", "Ge", "Pd", "Pd", "Pd", "Pd", "Pd", "Pd", "Pd", "Pd", "Pd", "Pd", "In", "In", "In", "In", "In", "In", "Pd", "In", "As", "As", "As", "As", "As", "Al", "Al", "Al", "Al", "Al", "Al", "As", "As", "As", "As", "As", "As", "As", "In", "In", "In", "In", "In", "In", "As", "As", "As", "As", "As", "As", "Al", "Al", "Al", "Al", "Al", "Al", "As", "As", "As", "As", "As", "As", "In", "In", "In", "In", "In", "In", "As", "As", "As", "As", "As", "As", "Al", "Al", "Al", "Al", "Al", "Al", "As", "As", "As", "As", "As", "As", "In", "In", "In", "In", "In", "In", "As", "As", "As", "As", "As", "As", "Al", "Al", "Al", "Al", "Al", "Al", "As", "As", "As", "As", "As", "As", "In", "In", "Pd", "In", "In", "In", "In", "In", "Pd", "Pd", "Pd", "Pd", "Pd", "Pd", "Pd", "Pd", "Pd", "Pd", "Ge", "Ge", "Ge", "Ge", "Ge", "Ge", "Ge", "Ge", "Ge", "Ge", "Pd", "Pd", "Pd", "Pd", "Pd", "Pd", "Pd", "Pd", "Pd", "Pd", "Ge", "Ge", "Ge", "Ge", "Ge", "Ge", "Ge", "Ge", "Ge", "Ge", "Pd", "Pd", "Pd", "Pd", "Pd", "Pd", "Pd", "Pd", "Pd", "Pd", "Ge", "Ge", "Ge", "Ge", "Ge", "Ge", "Ge", "Ge", "Ge", "Ge", "Pd", "Pd", "Pd", "Pd", "Pd", "Pd", "Pd", "Pd", "Pd", "Pd", "Ge", "Ge", "Ge", "Ge", "Ge", "Ge", "Ge", "Ge", "Ge", "Ge", "Pd", "Pd", "Pd", "Pd", "Pd"], "cartesian_positions_angstrom": [[-9.518, 11.547, -14.932], [-1.956, 3.96, -14.956], [-4.578, 6.562, -14.814], [0.55, 1.378, -14.798], [-6.967, 8.935, -14.82], [0.5, 3.928, -14.181], [-7.035, 11.464, -14.136], [-1.966, 6.473, -14.199], [-4.508, 9.033, -14.018], [-9.404, 13.991, -13.982], [-6.643, 14.33, -13.297], [-1.626, 9.45, -13.015], [0.971, 6.765, -13.282], [3.561, 4.309, -12.9], [-4.171, 11.971, -13.054], [-3.251, 5.118, -12.596], [-0.812, 2.655, -12.449], [-8.415, 10.278, -12.473], [-10.591, 12.526, -12.356], [-5.876, 7.754, -12.265], [1.293, 4.673, -11.93], [-6.289, 12.35, -11.91], [-1.03, 7.249, -11.998], [-3.868, 9.886, -11.738], [-8.495, 14.607, -11.652], [-1.29, 4.823, -10.73], [-3.467, 7.302, -10.949], [1.485, 2.196, -10.659], [-6.423, 9.923, -10.568], [-10.233, 10.752, -10.267], [2.097, 6.163, -9.897], [-3.902, 4.224, -9.818], [-2.03, 10.427, -9.865], [-8.416, 14.555, -8.9], [-4.376, 10.42, -8.682], [-0.228, 6.142, -8.598], [-8.226, 10.379, -8.625], [0.092, 2.026, -8.44], [-4.24, 12.492, -7.263], [-8.287, 12.54, -7.391], [0.002, 8.319, -7.264], [-4.207, 8.479, -7.164], [0.069, -0.137, -7.315], [0.068, 4.114, -7.156], [-3.995, 6.4, -8.445], [-6.29, 12.482, -5.92], [-10.334, 12.441, -5.948], [-2.076, 8.335, -5.909], [-6.303, 8.312, -5.903], [2.17, 4.149, -5.896], [-2.077, 4.143, -5.899], [-6.233, 10.389, -4.298], [-6.233, 14.545, -4.298], [-2.078, 6.233, -4.298], [-6.233, 6.233, -4.298], [2.078, 2.078, -4.298], [2.078, 6.233, -4.298], [-4.156, 10.389, -2.695], [-8.311, 10.389, -2.695], [0.0, 6.233, -2.695], [-4.156, 6.233, -2.695], [-8.311, 14.545, -2.695], [0.0, 2.078, -2.695], [-4.156, 12.467, -1.348], [-8.311, 12.467, -1.348], [0.0, 8.311, -1.348], [-4.156, 8.311, -1.348], [0.0, 0.0, -1.348], [0.0, 4.156, -1.348], [-6.233, 12.467, 0.0], [-10.389, 12.467, 0.0], [-2.078, 8.311, 0.0], [-6.233, 8.311, 0.0], [2.078, 4.156, 0.0], [-2.078, 4.156, 0.0], [-6.233, 10.389, 1.603], [-6.233, 14.545, 1.603], [-2.078, 6.233, 1.603], [-6.233, 6.233, 1.603], [2.078, 2.078, 1.603], [2.078, 6.233, 1.603], [-4.156, 10.389, 3.206], [-8.311, 10.389, 3.206], [0.0, 6.233, 3.206], [-4.156, 6.233, 3.206], [-8.311, 14.545, 3.206], [0.0, 2.078, 3.206], [-4.156, 12.467, 4.554], [-8.311, 12.467, 4.554], [0.0, 8.311, 4.554], [-4.156, 8.311, 4.554], [0.0, 0.0, 4.554], [0.0, 4.156, 4.554], [-6.236, 12.466, 5.904], [-10.39, 12.445, 5.909], [-2.08, 8.333, 5.908], [-6.235, 8.318, 5.888], [2.082, 4.145, 5.921], [-2.077, 4.125, 5.903], [-2.079, 6.225, 7.457], [-6.267, 10.382, 7.494], [2.071, 2.051, 7.509], [-2.108, 10.425, 7.508], [-10.362, 10.375, 7.527], [-2.057, 2.062, 7.535], [-8.304, 14.471, 9.104], [-4.151, 6.263, 9.066], [-0.024, 6.209, 9.099], [-4.206, 10.485, 9.102], [-8.288, 10.324, 9.164], [0.021, 2.065, 9.174], [-4.104, 8.391, 10.336], [-4.164, 4.164, 10.379], [-8.326, 16.539, 10.44], [-8.244, 12.401, 10.475], [-0.0, 4.175, 10.517], [-4.22, 12.46, 10.626], [-10.356, 12.28, 11.7], [-2.076, 8.497, 11.728], [-6.135, 8.185, 11.721], [-2.148, 4.114, 11.769], [2.108, 4.164, 11.876], [-6.312, 12.569, 12.079], [-2.557, 6.355, 13.085], [-10.319, 14.358, 13.235], [-8.143, 8.236, 13.392], [-6.156, 10.205, 13.439], [-5.946, 6.24, 13.62], [-10.422, 10.793, 13.87], [-0.868, 0.854, 14.152], [-2.995, 3.428, 14.203], [-6.378, 12.516, 15.01], [-1.357, 7.573, 15.208], [-8.667, 14.958, 15.24], [-4.004, 10.278, 15.216], [0.822, 5.243, 15.419], [-3.89, 5.892, 15.416], [-8.298, 10.227, 15.582], [-11.07, 13.201, 15.679], [-6.021, 8.142, 15.725], [-0.87, 2.919, 15.883], [-1.512, 5.327, 16.155], [-8.616, 12.637, 16.056], [-3.507, 8.193, 16.386], [1.616, 3.128, 16.47], [-6.004, 10.562, 16.56], [-5.645, 13.338, 17.299], [-0.586, 8.518, 17.382], [-3.08, 10.968, 17.433], [-8.046, 15.936, 17.45], [1.879, 5.918, 17.555], [-4.744, 6.826, 18.122], [-9.666, 11.72, 18.097], [0.289, 1.791, 18.235], [-7.326, 9.278, 18.214], [-2.247, 4.286, 18.248], [-7.619, 13.845, 18.84], [2.378, 3.853, 18.935], [-0.195, 6.454, 18.896], [-2.672, 8.879, 18.864], [-5.167, 11.349, 18.908], [-7.693, 11.347, 19.619], [-10.122, 13.76, 19.571], [-0.171, 3.885, 19.604], [-2.701, 6.361, 19.578], [-5.209, 8.831, 19.606], [-10.483, 10.984, 20.526], [-0.493, 1.05, 20.602], [-3.027, 3.529, 20.605], [-5.502, 6.034, 20.536], [-7.996, 8.511, 20.593], [-6.366, 12.625, 21.304], [-8.842, 15.097, 21.275], [1.114, 5.156, 21.315], [-1.419, 7.672, 21.3], [-3.88, 10.129, 21.292], [-8.465, 10.563, 22.026], [-10.906, 13.014, 21.995], [-0.978, 3.083, 22.053], [-3.489, 5.594, 22.016], [-5.95, 8.043, 22.024], [-8.395, 13.089, 22.742], [1.581, 3.098, 22.728], [-0.937, 5.63, 22.745], [-3.429, 8.114, 22.766], [-5.91, 10.588, 22.746], [-5.595, 13.387, 23.716], [-8.094, 15.871, 23.667], [1.882, 5.921, 23.753], [-0.64, 8.421, 23.708], [-3.114, 10.895, 23.705], [-9.738, 11.789, 24.412], [0.307, 1.759, 24.419], [-2.273, 4.346, 24.436], [-4.736, 6.794, 24.449], [-7.205, 9.272, 24.423], [-7.652, 13.847, 25.137], [2.381, 3.838, 25.152], [-0.182, 6.409, 25.175], [-2.673, 8.878, 25.18], [-5.128, 11.353, 25.168], [-7.685, 11.316, 25.839], [-10.159, 13.796, 25.926], [-0.197, 3.827, 25.814], [-2.707, 6.354, 25.931], [-5.19, 8.83, 25.918], [-10.509, 11.004, 26.797], [-0.449, 0.966, 26.855], [-3.044, 3.565, 26.885], [-5.533, 6.03, 26.857], [-7.975, 8.532, 26.856], [-6.376, 12.628, 27.527], [-8.827, 15.066, 27.621], [1.143, 5.118, 27.494], [-1.43, 7.682, 27.638], [-3.902, 10.167, 27.628]]}, "structure_relaxed_in_r2scan": {"lattice_angstrom": [[4.156, 4.156, 0.0], [-12.467, 12.467, 0.0], [1.036, -0.931, 43.099]], "species": ["Pd", "Pd", "Pd", "Pd", "Pd", "Ge", "Ge", "Ge", "Ge", "Ge", "Ge", "Ge", "Ge", "Ge", "Ge", "Pd", "Pd", "Pd", "Pd", "Pd", "Pd", "Pd", "Pd", "Pd", "Pd", "In", "In", "In", "In", "In", "In", "Pd", "In", "As", "As", "As", "As", "As", "Al", "Al", "Al", "Al", "Al", "Al", "As", "As", "As", "As", "As", "As", "As", "In", "In", "In", "In", "In", "In", "As", "As", "As", "As", "As", "As", "Al", "Al", "Al", "Al", "Al", "Al", "As", "As", "As", "As", "As", "As", "In", "In", "In", "In", "In", "In", "As", "As", "As", "As", "As", "As", "Al", "Al", "Al", "Al", "Al", "Al", "As", "As", "As", "As", "As", "As", "In", "In", "In", "In", "In", "In", "As", "As", "As", "As", "As", "As", "Al", "Al", "Al", "Al", "Al", "Al", "As", "As", "As", "As", "As", "As", "In", "In", "Pd", "In", "In", "In", "In", "In", "Pd", "Pd", "Pd", "Pd", "Pd", "Pd", "Pd", "Pd", "Pd", "Pd", "Ge", "Ge", "Ge", "Ge", "Ge", "Ge", "Ge", "Ge", "Ge", "Ge", "Pd", "Pd", "Pd", "Pd", "Pd", "Pd", "Pd", "Pd", "Pd", "Pd", "Ge", "Ge", "Ge", "Ge", "Ge", "Ge", "Ge", "Ge", "Ge", "Ge", "Pd", "Pd", "Pd", "Pd", "Pd", "Pd", "Pd", "Pd", "Pd", "Pd", "Ge", "Ge", "Ge", "Ge", "Ge", "Ge", "Ge", "Ge", "Ge", "Ge", "Pd", "Pd", "Pd", "Pd", "Pd", "Pd", "Pd", "Pd", "Pd", "Pd", "Ge", "Ge", "Ge", "Ge", "Ge", "Ge", "Ge", "Ge", "Ge", "Ge", "Pd", "Pd", "Pd", "Pd", "Pd"], "cartesian_positions_angstrom": [[-9.48, 11.533, -14.934], [-1.965, 3.961, -14.924], [-4.524, 6.534, -14.8], [0.546, 1.421, -14.806], [-7.004, 8.995, -14.806], [0.473, 3.938, -14.185], [-7.021, 11.501, -14.18], [-1.959, 6.47, -14.204], [-4.523, 9.012, -14.075], [-9.398, 13.98, -14.027], [-6.649, 14.351, -13.33], [-1.634, 9.468, -13.051], [0.992, 6.73, -13.233], [3.586, 4.276, -12.979], [-4.21, 11.959, -13.081], [-3.248, 5.127, -12.574], [-0.735, 2.595, -12.39], [-8.412, 10.319, -12.483], [-10.556, 12.532, -12.364], [-5.902, 7.826, -12.255], [1.363, 4.564, -11.938], [-6.328, 12.398, -11.919], [-1.051, 7.298, -11.991], [-3.794, 9.851, -11.792], [-8.502, 14.602, -11.663], [-1.236, 4.816, -10.824], [-3.493, 7.275, -10.944], [1.509, 2.111, -10.6], [-6.369, 10.016, -10.577], [-10.285, 10.831, -10.255], [2.138, 6.104, -9.932], [-3.815, 4.185, -9.824], [-2.192, 10.733, -9.819], [-8.425, 14.551, -8.841], [-4.454, 10.415, -8.574], [-0.225, 6.126, -8.645], [-8.257, 10.362, -8.655], [0.089, 2.018, -8.399], [-4.25, 12.508, -7.237], [-8.284, 12.516, -7.384], [0.008, 8.31, -7.289], [-4.188, 8.428, -7.141], [0.061, -0.139, -7.268], [0.058, 4.128, -7.166], [-4.121, 6.376, -8.474], [-6.294, 12.478, -5.897], [-10.329, 12.442, -5.928], [-2.054, 8.325, -5.902], [-6.304, 8.318, -5.886], [2.146, 4.151, -5.886], [-2.08, 4.147, -5.906], [-6.233, 10.389, -4.298], [-6.233, 14.545, -4.298], [-2.078, 6.233, -4.298], [-6.233, 6.233, -4.298], [2.078, 2.078, -4.298], [2.078, 6.233, -4.298], [-4.156, 10.389, -2.695], [-8.311, 10.389, -2.695], [0.0, 6.233, -2.695], [-4.156, 6.233, -2.695], [-8.311, 14.545, -2.695], [0.0, 2.078, -2.695], [-4.156, 12.467, -1.348], [-8.311, 12.467, -1.348], [0.0, 8.311, -1.348], [-4.156, 8.311, -1.348], [0.0, 0.0, -1.348], [0.0, 4.156, -1.348], [-6.233, 12.467, 0.0], [-10.389, 12.467, 0.0], [-2.078, 8.311, 0.0], [-6.233, 8.311, 0.0], [2.078, 4.156, 0.0], [-2.078, 4.156, 0.0], [-6.233, 10.389, 1.603], [-6.233, 14.545, 1.603], [-2.078, 6.233, 1.603], [-6.233, 6.233, 1.603], [2.078, 2.078, 1.603], [2.078, 6.233, 1.603], [-4.156, 10.389, 3.206], [-8.311, 10.389, 3.206], [0.0, 6.233, 3.206], [-4.156, 6.233, 3.206], [-8.311, 14.545, 3.206], [0.0, 2.078, 3.206], [-4.156, 12.467, 4.554], [-8.311, 12.467, 4.554], [0.0, 8.311, 4.554], [-4.156, 8.311, 4.554], [0.0, 0.0, 4.554], [0.0, 4.156, 4.554], [-6.23, 12.456, 5.911], [-10.384, 12.432, 5.912], [-2.074, 8.32, 5.91], [-6.229, 8.311, 5.889], [2.085, 4.14, 5.92], [-2.073, 4.124, 5.908], [-2.042, 6.218, 7.479], [-6.215, 10.368, 7.509], [2.098, 2.04, 7.508], [-2.075, 10.411, 7.509], [-10.332, 10.36, 7.542], [-2.035, 2.056, 7.543], [-8.281, 14.451, 9.104], [-4.126, 6.242, 9.067], [0.015, 6.184, 9.118], [-4.152, 10.444, 9.126], [-8.242, 10.278, 9.161], [0.051, 2.046, 9.164], [-4.059, 8.346, 10.368], [-4.112, 4.151, 10.396], [-8.3, 16.522, 10.449], [-8.211, 12.362, 10.455], [0.059, 4.136, 10.537], [-4.132, 12.416, 10.661], [-10.315, 12.232, 11.684], [-2.021, 8.482, 11.747], [-6.045, 8.148, 11.828], [-2.086, 4.045, 11.781], [2.163, 4.158, 11.913], [-6.27, 12.564, 12.044], [-2.353, 6.292, 13.112], [-10.17, 14.306, 13.227], [-8.149, 8.25, 13.416], [-6.205, 10.233, 13.469], [-5.892, 6.183, 13.723], [-10.407, 10.774, 13.882], [-0.801, 0.892, 14.199], [-2.98, 3.426, 14.249], [-6.302, 12.49, 15.046], [-1.394, 7.663, 15.211], [-8.647, 14.989, 15.288], [-4.018, 10.277, 15.257], [0.917, 5.192, 15.403], [-3.77, 5.822, 15.477], [-8.292, 10.259, 15.599], [-10.994, 13.151, 15.663], [-6.087, 8.136, 15.736], [-0.889, 2.967, 15.915], [-1.341, 5.447, 16.297], [-8.52, 12.687, 16.15], [-3.543, 8.175, 16.437], [1.617, 3.083, 16.545], [-5.999, 10.557, 16.636], [-5.582, 13.357, 17.347], [-0.608, 8.516, 17.428], [-3.113, 10.929, 17.513], [-8.053, 15.962, 17.503], [1.9, 5.908, 17.58], [-4.798, 6.825, 18.147], [-9.69, 11.738, 18.103], [0.265, 1.775, 18.247], [-7.286, 9.217, 18.238], [-2.27, 4.268, 18.232], [-7.595, 13.827, 18.832], [2.341, 3.865, 18.97], [-0.211, 6.437, 18.87], [-2.67, 8.845, 18.908], [-5.196, 11.376, 18.946], [-7.699, 11.33, 19.619], [-10.129, 13.774, 19.58], [-0.196, 3.852, 19.633], [-2.731, 6.345, 19.601], [-5.199, 8.828, 19.644], [-10.479, 10.972, 20.526], [-0.505, 1.03, 20.612], [-3.045, 3.516, 20.613], [-5.51, 6.013, 20.558], [-7.991, 8.506, 20.609], [-6.363, 12.616, 21.316], [-8.843, 15.09, 21.268], [1.09, 5.152, 21.324], [-1.407, 7.643, 21.32], [-3.877, 10.128, 21.306], [-8.456, 10.556, 22.017], [-10.906, 13.008, 21.984], [-0.982, 3.066, 22.05], [-3.492, 5.578, 22.022], [-5.941, 8.035, 22.029], [-8.4, 13.079, 22.721], [1.571, 3.078, 22.707], [-0.956, 5.601, 22.75], [-3.427, 8.096, 22.764], [-5.916, 10.569, 22.739], [-5.593, 13.382, 23.691], [-8.091, 15.852, 23.652], [1.875, 5.908, 23.742], [-0.634, 8.406, 23.713], [-3.108, 10.874, 23.702], [-9.742, 11.769, 24.376], [0.296, 1.739, 24.402], [-2.27, 4.3, 24.438], [-4.746, 6.775, 24.442], [-7.213, 9.246, 24.406], [-7.652, 13.827, 25.098], [2.373, 3.825, 25.122], [-0.188, 6.378, 25.159], [-2.666, 8.86, 25.166], [-5.139, 11.333, 25.134], [-7.69, 11.3, 25.798], [-10.155, 13.781, 25.886], [-0.193, 3.798, 25.808], [-2.707, 6.336, 25.895], [-5.19, 8.818, 25.89], [-10.503, 10.992, 26.755], [-0.465, 0.963, 26.821], [-3.029, 3.516, 26.853], [-5.516, 6.02, 26.851], [-7.985, 8.509, 26.799], [-6.386, 12.629, 27.467], [-8.834, 15.059, 27.583], [1.132, 5.093, 27.472], [-1.423, 7.657, 27.597], [-3.882, 10.143, 27.576]]}}, {"contact_face": "(001)", "contact_strains_percent": [4.5, -3.5], "area_angstrom2": 103.6, "formula": "Al24As42Ge50In25Pd62", "electron_barrier_eV": 0.62, "hole_barrier_eV": 0.74, "interface_energy_J_per_m2": 0.84, "depth_of_the_deepest_atom_whose_bonding_differs_from_the_bulks_angstrom": 4.3, "k_mesh": [4, 2, 1], "largest_force_eV_per_angstrom": 0.038, "relaxation_settled": true, "thickest_mixed_layer_angstrom": 1.5, "contact_atoms": 112, "contact_atoms_over_3.6_angstrom_from_the_semiconductors": 74, "structure_from_the_learned_potential": {"lattice_angstrom": [[4.156, 8.311, 0.0], [-8.311, 8.311, 0.0], [0.978, -1.532, 39.539]], "species": ["Pd", "Pd", "Pd", "Pd", "Pd", "Ge", "Ge", "Ge", "Ge", "Ge", "Ge", "Ge", "Ge", "Ge", "Ge", "Pd", "Pd", "Pd", "Pd", "Pd", "Pd", "Pd", "Pd", "Pd", "Pd", "In", "In", "In", "In", "In", "In", "In", "Pd", "As", "As", "As", "As", "As", "As", "Al", "Al", "Al", "Al", "Al", "Al", "As", "As", "As", "As", "As", "As", "In", "In", "In", "In", "In", "In", "As", "As", "As", "As", "As", "As", "Al", "Al", "Al", "Al", "Al", "Al", "As", "As", "As", "As", "As", "As", "In", "In", "In", "In", "In", "In", "As", "As", "As", "As", "As", "As", "Al", "Al", "Al", "Al", "Al", "Al", "As", "As", "As", "As", "As", "As", "In", "In", "In", "In", "In", "In", "As", "As", "As", "As", "As", "As", "Pd", "Al", "Al", "Pd", "Al", "Al", "Pd", "Al", "Al", "Pd", "Pd", "Pd", "Pd", "Pd", "Pd", "Pd", "Pd", "Ge", "Ge", "Ge", "Ge", "Ge", "Ge", "Ge", "Ge", "Ge", "Ge", "Pd", "Pd", "Pd", "Pd", "Pd", "Pd", "Pd", "Pd", "Pd", "Pd", "Ge", "Ge", "Ge", "Ge", "Ge", "Ge", "Ge", "Ge", "Ge", "Ge", "Pd", "Pd", "Pd", "Pd", "Pd", "Pd", "Pd", "Pd", "Pd", "Pd", "Ge", "Ge", "Ge", "Ge", "Ge", "Ge", "Ge", "Ge", "Ge", "Ge", "Pd", "Pd", "Pd", "Pd", "Pd", "Pd", "Pd", "Pd", "Pd", "Pd", "Ge", "Ge", "Ge", "Ge", "Ge", "Ge", "Ge", "Ge", "Ge", "Ge", "Pd", "Pd", "Pd", "Pd", "Pd"], "cartesian_positions_angstrom": [[1.646, 8.083, -14.84], [-0.901, 13.061, -14.832], [0.832, 1.435, -14.784], [-4.144, 11.432, -14.75], [-1.663, 6.475, -14.768], [-2.625, 4.128, -14.234], [0.74, 5.752, -14.101], [-4.29, 15.736, -14.04], [-5.038, 9.007, -14.008], [-1.704, 10.72, -13.964], [0.852, 9.707, -13.151], [-5.8, 6.367, -13.081], [-4.908, 12.986, -12.961], [0.001, 2.837, -12.951], [-2.337, 7.992, -12.779], [-3.456, 5.667, -12.499], [-5.824, 10.678, -12.402], [-2.461, 12.428, -12.339], [0.044, 7.372, -12.371], [3.006, 8.872, -12.244], [-2.158, 3.261, -11.944], [1.141, 4.776, -11.849], [-3.818, 14.832, -11.706], [-4.646, 8.052, -11.616], [-1.009, 9.974, -11.618], [-3.508, 10.41, -10.902], [-7.124, 8.907, -10.789], [-1.413, 5.597, -10.637], [2.001, 6.919, -10.362], [-1.955, 13.781, -9.976], [1.964, 9.956, -9.843], [-6.27, 11.72, -9.766], [-3.764, 4.247, -9.741], [-3.842, 6.861, -9.441], [-0.511, 10.196, -8.964], [-4.166, 14.571, -8.667], [0.093, 6.228, -8.536], [0.024, 2.008, -8.491], [-4.237, 10.581, -8.411], [-0.024, 12.206, -7.386], [-4.166, 8.325, -7.379], [-4.112, 12.609, -7.147], [0.056, -0.059, -7.178], [0.022, 4.158, -7.179], [-0.064, 8.34, -7.285], [-1.992, 12.499, -5.913], [-6.17, 8.278, -5.902], [-6.216, 12.478, -5.85], [2.054, 8.316, -5.931], [-2.133, 4.138, -5.962], [-2.128, 8.312, -5.928], [-2.078, 10.389, -4.298], [-6.233, 6.233, -4.298], [-6.233, 10.389, -4.298], [2.078, 6.233, -4.298], [2.078, 10.389, -4.298], [-2.078, 6.233, -4.298], [0.0, 10.389, -2.695], [-4.156, 6.233, -2.695], [-4.156, 10.389, -2.695], [-4.156, 14.545, -2.695], [0.0, 2.078, -2.695], [0.0, 6.233, -2.695], [0.0, 12.467, -1.348], [-4.156, 8.311, -1.348], [-4.156, 12.467, -1.348], [0.0, 0.0, -1.348], [0.0, 4.156, -1.348], [0.0, 8.311, -1.348], [-2.078, 12.467, 0.0], [-6.233, 8.311, 0.0], [-6.233, 12.467, 0.0], [2.078, 8.311, 0.0], [-2.078, 4.156, 0.0], [-2.078, 8.311, 0.0], [-2.078, 10.389, 1.603], [-6.233, 6.233, 1.603], [-6.233, 10.389, 1.603], [2.078, 6.233, 1.603], [2.078, 10.389, 1.603], [-2.078, 6.233, 1.603], [0.0, 10.389, 3.206], [-4.156, 6.233, 3.206], [-4.156, 10.389, 3.206], [-4.156, 14.545, 3.206], [0.0, 2.078, 3.206], [0.0, 6.233, 3.206], [0.0, 12.467, 4.554], [-4.156, 8.311, 4.554], [-4.156, 12.467, 4.554], [0.0, 0.0, 4.554], [0.0, 4.156, 4.554], [0.0, 8.311, 4.554], [-2.066, 12.537, 5.957], [-6.231, 8.259, 5.929], [-6.219, 12.478, 5.876], [2.074, 8.261, 5.923], [-2.103, 4.16, 5.914], [-2.08, 8.378, 5.88], [-1.858, 10.454, 7.488], [-6.277, 10.395, 7.438], [-2.176, 6.305, 7.446], [1.924, 10.362, 7.497], [2.254, 6.176, 7.557], [-2.154, 14.568, 7.672], [-0.002, 6.072, 8.889], [-0.052, 1.908, 9.059], [-4.149, 6.214, 9.212], [-4.313, 10.62, 9.271], [-4.164, 14.434, 9.409], [0.409, 10.355, 9.738], [-2.033, 9.737, 9.955], [-0.815, 4.074, 10.042], [-4.296, 8.316, 10.456], [-3.217, 4.34, 10.704], [3.91, 8.243, 10.714], [0.365, 6.966, 11.109], [-3.987, 12.522, 11.204], [-5.613, 10.544, 11.396], [-1.504, 11.644, 11.467], [-5.349, 5.797, 11.653], [0.213, 2.278, 11.666], [-2.118, 7.296, 11.691], [1.607, 9.059, 11.669], [-6.408, 8.357, 12.262], [2.611, 6.527, 12.275], [-0.595, 4.954, 12.394], [-3.3, 9.863, 12.406], [-2.148, 3.026, 12.488], [-0.775, 9.153, 12.738], [1.742, 4.237, 12.787], [-3.288, 14.265, 12.869], [-4.169, 7.468, 13.096], [-0.601, 12.992, 13.874], [-4.022, 11.611, 13.924], [-7.418, 9.881, 13.993], [1.879, 8.186, 13.983], [-1.52, 6.5, 14.056], [-1.576, 10.732, 14.616], [-4.032, 15.786, 14.682], [0.968, 5.815, 14.699], [-2.392, 4.11, 14.712], [-4.932, 9.152, 14.729], [-1.157, 1.614, 15.484], [-3.693, 6.583, 15.436], [-6.131, 11.649, 15.347], [-0.316, 8.279, 15.36], [-2.759, 13.306, 15.347], [0.566, 10.627, 16.027], [-6.079, 7.34, 16.08], [-0.241, 3.984, 16.044], [-2.755, 8.98, 16.045], [-5.222, 14.0, 16.063], [3.813, 8.352, 17.158], [-2.837, 4.996, 17.148], [-5.342, 10.055, 17.113], [0.478, 6.688, 17.107], [-2.007, 11.661, 17.063], [1.338, 9.048, 17.806], [-5.282, 5.728, 17.801], [0.563, 2.427, 17.816], [-1.966, 7.391, 17.782], [-4.422, 12.401, 17.777], [0.1, 11.538, 18.507], [-6.497, 8.25, 18.527], [-0.688, 4.914, 18.521], [-3.203, 9.897, 18.504], [2.616, 6.57, 18.523], [-1.607, 2.538, 19.173], [-4.088, 7.518, 19.192], [1.746, 4.202, 19.193], [-0.791, 9.168, 19.184], [-3.253, 14.177, 19.187], [1.816, 8.169, 20.252], [-0.668, 13.138, 20.248], [-7.302, 9.836, 20.268], [-1.508, 6.498, 20.243], [-4.0, 11.496, 20.234], [-4.05, 15.772, 20.913], [-2.391, 4.134, 20.923], [-4.861, 9.119, 20.94], [0.936, 5.793, 20.923], [-1.605, 10.757, 20.911], [-1.145, 1.642, 21.626], [-3.637, 6.623, 21.652], [-6.108, 11.614, 21.652], [-0.336, 8.282, 21.631], [-2.805, 13.277, 21.628], [0.551, 10.665, 22.277], [-6.07, 7.333, 22.311], [-0.251, 4.01, 22.325], [-2.739, 8.964, 22.37], [-5.231, 13.975, 22.305], [3.814, 8.367, 23.367], [-2.848, 5.057, 23.409], [-5.313, 10.023, 23.408], [0.464, 6.687, 23.36], [-2.038, 11.667, 23.354], [1.344, 9.049, 23.982], [-5.32, 5.727, 24.06], [0.551, 2.407, 24.036], [-1.919, 7.416, 24.162], [-4.419, 12.39, 24.06]]}, "structure_relaxed_in_r2scan": {"lattice_angstrom": [[4.156, 8.311, 0.0], [-8.311, 8.311, 0.0], [1.005, -1.517, 39.549]], "species": ["Pd", "Pd", "Pd", "Pd", "Pd", "Ge", "Ge", "Ge", "Ge", "Ge", "Ge", "Ge", "Ge", "Ge", "Ge", "Pd", "Pd", "Pd", "Pd", "Pd", "Pd", "Pd", "Pd", "Pd", "Pd", "In", "In", "In", "In", "In", "In", "In", "Pd", "As", "As", "As", "As", "As", "As", "Al", "Al", "Al", "Al", "Al", "Al", "As", "As", "As", "As", "As", "As", "In", "In", "In", "In", "In", "In", "As", "As", "As", "As", "As", "As", "Al", "Al", "Al", "Al", "Al", "Al", "As", "As", "As", "As", "As", "As", "In", "In", "In", "In", "In", "In", "As", "As", "As", "As", "As", "As", "Al", "Al", "Al", "Al", "Al", "Al", "As", "As", "As", "As", "As", "As", "In", "In", "In", "In", "In", "In", "As", "As", "As", "As", "As", "As", "Pd", "Al", "Al", "Pd", "Al", "Al", "Pd", "Al", "Al", "Pd", "Pd", "Pd", "Pd", "Pd", "Pd", "Pd", "Pd", "Ge", "Ge", "Ge", "Ge", "Ge", "Ge", "Ge", "Ge", "Ge", "Ge", "Pd", "Pd", "Pd", "Pd", "Pd", "Pd", "Pd", "Pd", "Pd", "Pd", "Ge", "Ge", "Ge", "Ge", "Ge", "Ge", "Ge", "Ge", "Ge", "Ge", "Pd", "Pd", "Pd", "Pd", "Pd", "Pd", "Pd", "Pd", "Pd", "Pd", "Ge", "Ge", "Ge", "Ge", "Ge", "Ge", "Ge", "Ge", "Ge", "Ge", "Pd", "Pd", "Pd", "Pd", "Pd", "Pd", "Pd", "Pd", "Pd", "Pd", "Ge", "Ge", "Ge", "Ge", "Ge", "Ge", "Ge", "Ge", "Ge", "Ge", "Pd", "Pd", "Pd", "Pd", "Pd"], "cartesian_positions_angstrom": [[1.637, 8.088, -14.85], [-0.907, 13.074, -14.847], [0.795, 1.428, -14.801], [-4.179, 11.413, -14.773], [-1.705, 6.476, -14.784], [-2.642, 4.101, -14.216], [0.707, 5.749, -14.095], [-4.302, 15.706, -14.043], [-5.041, 8.988, -14.0], [-1.701, 10.71, -13.967], [0.862, 9.707, -13.124], [-5.81, 6.355, -13.066], [-4.94, 12.978, -12.989], [0.01, 2.832, -12.959], [-2.336, 7.987, -12.772], [-3.458, 5.647, -12.496], [-5.81, 10.672, -12.405], [-2.51, 12.415, -12.388], [0.046, 7.378, -12.371], [3.04, 8.872, -12.272], [-2.136, 3.263, -11.916], [1.123, 4.756, -11.857], [-3.859, 14.81, -11.684], [-4.627, 8.044, -11.616], [-1.0, 9.998, -11.603], [-3.486, 10.39, -10.884], [-7.109, 8.891, -10.826], [-1.378, 5.601, -10.632], [1.994, 6.866, -10.353], [-1.971, 13.719, -10.017], [2.002, 9.899, -9.868], [-6.29, 11.699, -9.771], [-3.755, 4.27, -9.753], [-3.847, 6.859, -9.439], [-0.455, 10.178, -8.94], [-4.135, 14.584, -8.661], [0.088, 6.231, -8.511], [0.013, 2.037, -8.465], [-4.262, 10.564, -8.407], [-0.003, 12.206, -7.396], [-4.183, 8.314, -7.383], [-4.094, 12.6, -7.16], [0.063, -0.044, -7.18], [0.015, 4.172, -7.166], [-0.065, 8.328, -7.267], [-1.98, 12.494, -5.914], [-6.174, 8.284, -5.886], [-6.203, 12.479, -5.851], [2.06, 8.316, -5.921], [-2.133, 4.15, -5.942], [-2.139, 8.316, -5.921], [-2.078, 10.389, -4.298], [-6.233, 6.233, -4.298], [-6.233, 10.389, -4.298], [2.078, 6.233, -4.298], [2.078, 10.389, -4.298], [-2.078, 6.233, -4.298], [0.0, 10.389, -2.695], [-4.156, 6.233, -2.695], [-4.156, 10.389, -2.695], [-4.156, 14.545, -2.695], [0.0, 2.078, -2.695], [0.0, 6.233, -2.695], [0.0, 12.467, -1.348], [-4.156, 8.311, -1.348], [-4.156, 12.467, -1.348], [0.0, 0.0, -1.348], [0.0, 4.156, -1.348], [0.0, 8.311, -1.348], [-2.078, 12.467, 0.0], [-6.233, 8.311, 0.0], [-6.233, 12.467, 0.0], [2.078, 8.311, 0.0], [-2.078, 4.156, 0.0], [-2.078, 8.311, 0.0], [-2.078, 10.389, 1.603], [-6.233, 6.233, 1.603], [-6.233, 10.389, 1.603], [2.078, 6.233, 1.603], [2.078, 10.389, 1.603], [-2.078, 6.233, 1.603], [0.0, 10.389, 3.206], [-4.156, 6.233, 3.206], [-4.156, 10.389, 3.206], [-4.156, 14.545, 3.206], [0.0, 2.078, 3.206], [0.0, 6.233, 3.206], [0.0, 12.467, 4.554], [-4.156, 8.311, 4.554], [-4.156, 12.467, 4.554], [0.0, 0.0, 4.554], [0.0, 4.156, 4.554], [0.0, 8.311, 4.554], [-2.067, 12.532, 5.948], [-6.233, 8.263, 5.928], [-6.22, 12.498, 5.863], [2.079, 8.281, 5.919], [-2.101, 4.165, 5.909], [-2.077, 8.38, 5.879], [-1.842, 10.45, 7.508], [-6.287, 10.412, 7.425], [-2.176, 6.307, 7.452], [1.912, 10.379, 7.513], [2.245, 6.194, 7.558], [-2.137, 14.561, 7.678], [-0.003, 6.075, 8.862], [-0.048, 1.91, 9.036], [-4.142, 6.253, 9.208], [-4.33, 10.604, 9.244], [-4.166, 14.463, 9.389], [0.42, 10.361, 9.752], [-2.034, 9.81, 10.005], [-0.81, 4.077, 10.036], [-4.353, 8.331, 10.458], [-3.234, 4.362, 10.684], [3.9, 8.242, 10.698], [0.348, 6.954, 11.093], [-3.988, 12.522, 11.14], [-5.612, 10.568, 11.395], [-1.496, 11.661, 11.524], [-5.358, 5.803, 11.659], [0.22, 2.281, 11.661], [-2.144, 7.296, 11.654], [1.591, 9.035, 11.672], [-6.434, 8.363, 12.24], [2.576, 6.508, 12.261], [-0.62, 4.951, 12.387], [-3.32, 9.846, 12.412], [-2.185, 3.018, 12.464], [-0.778, 9.125, 12.729], [1.709, 4.232, 12.824], [-3.312, 14.255, 12.846], [-4.183, 7.475, 13.073], [-0.568, 12.961, 13.885], [-4.024, 11.61, 13.903], [-7.43, 9.86, 13.992], [1.872, 8.163, 13.975], [-1.52, 6.516, 14.025], [-1.583, 10.707, 14.598], [-4.036, 15.768, 14.682], [0.936, 5.799, 14.716], [-2.37, 4.114, 14.721], [-4.927, 9.153, 14.723], [-1.173, 1.588, 15.471], [-3.674, 6.579, 15.427], [-6.13, 11.627, 15.347], [-0.32, 8.265, 15.37], [-2.765, 13.274, 15.339], [0.563, 10.622, 16.008], [-6.075, 7.342, 16.074], [-0.242, 3.969, 16.045], [-2.768, 8.986, 16.066], [-5.226, 13.993, 16.058], [3.81, 8.348, 17.156], [-2.817, 4.993, 17.136], [-5.333, 10.038, 17.12], [0.477, 6.684, 17.123], [-1.99, 11.653, 17.052], [1.354, 9.055, 17.807], [-5.269, 5.737, 17.775], [0.561, 2.435, 17.812], [-1.976, 7.387, 17.787], [-4.404, 12.404, 17.771], [0.11, 11.549, 18.492], [-6.511, 8.25, 18.532], [-0.689, 4.918, 18.543], [-3.188, 9.904, 18.517], [2.618, 6.565, 18.526], [-1.597, 2.53, 19.176], [-4.094, 7.521, 19.194], [1.757, 4.196, 19.191], [-0.78, 9.158, 19.186], [-3.24, 14.168, 19.179], [1.804, 8.163, 20.24], [-0.677, 13.137, 20.224], [-7.311, 9.834, 20.264], [-1.52, 6.504, 20.251], [-3.996, 11.493, 20.235], [-4.059, 15.759, 20.888], [-2.407, 4.118, 20.903], [-4.871, 9.112, 20.936], [0.937, 5.788, 20.921], [-1.597, 10.754, 20.896], [-1.162, 1.624, 21.622], [-3.663, 6.597, 21.65], [-6.116, 11.607, 21.643], [-0.335, 8.272, 21.648], [-2.796, 13.271, 21.63], [0.541, 10.668, 22.281], [-6.088, 7.337, 22.31], [-0.267, 4.009, 22.304], [-2.742, 8.973, 22.358], [-5.232, 13.982, 22.302], [3.829, 8.362, 23.349], [-2.837, 5.061, 23.402], [-5.32, 10.028, 23.403], [0.476, 6.691, 23.372], [-2.031, 11.672, 23.357], [1.352, 9.065, 23.98], [-5.299, 5.75, 24.066], [0.538, 2.432, 24.023], [-1.914, 7.426, 24.141], [-4.432, 12.399, 24.044]]}}, {"contact_face": "(110)", "contact_strains_percent": [4.6, -3.1], "area_angstrom2": 86.3, "formula": "Al20As40Ge35In26Pd41", "electron_barrier_eV": 0.62, "hole_barrier_eV": 0.74, "interface_energy_J_per_m2": 0.74, "k_mesh": [4, 4, 1], "largest_force_eV_per_angstrom": 0.056, "relaxation_settled": true, "thickest_mixed_layer_angstrom": 1.7, "contact_atoms": 76, "contact_atoms_over_3.6_angstrom_from_the_semiconductors": 47, "structure_from_the_learned_potential": {"lattice_angstrom": [[4.156, 8.311, 0.0], [-8.311, 4.156, 0.0], [0.026, 1.653, 39.831]], "species": ["Pd", "Pd", "Pd", "Pd", "Ge", "Ge", "Ge", "Ge", "Pd", "Pd", "Pd", "Pd", "Ge", "Ge", "In", "Ge", "Pd", "Pd", "Pd", "In", "In", "Pd", "In", "In", "In", "As", "As", "As", "As", "As", "Al", "Al", "Al", "Al", "Al", "As", "As", "As", "As", "As", "In", "In", "In", "In", "In", "As", "As", "As", "As", "As", "Al", "Al", "Al", "Al", "Al", "As", "As", "As", "As", "As", "In", "In", "In", "In", "In", "As", "As", "As", "As", "As", "Al", "Al", "Al", "Al", "Al", "As", "As", "As", "As", "As", "In", "In", "In", "In", "In", "As", "As", "As", "As", "As", "Al", "Al", "Al", "Al", "Al", "As", "As", "As", "As", "As", "In", "In", "In", "In", "In", "Pd", "Pd", "Pd", "Pd", "Pd", "Ge", "Ge", "Ge", "Ge", "Pd", "Pd", "Pd", "Pd", "Ge", "Ge", "Ge", "Ge", "Pd", "Pd", "Pd", "Pd", "Ge", "Ge", "Ge", "Ge", "Pd", "Pd", "Pd", "Pd", "Ge", "Ge", "Ge", "Ge", "Pd", "Pd", "Pd", "Pd", "Ge", "Ge", "Ge", "Ge", "Pd", "Pd", "Pd", "Pd", "Ge", "Ge", "Ge", "Ge", "Pd", "Pd", "Pd", "Pd", "Ge", "Ge", "Ge", "Ge"], "cartesian_positions_angstrom": [[-2.125, 8.212, -14.638], [-4.257, 4.105, -14.605], [-0.106, 1.934, -14.494], [2.006, 6.091, -14.429], [-6.888, 4.108, -13.966], [-0.736, 6.176, -13.864], [-1.027, 10.215, -13.581], [0.907, 3.94, -13.479], [0.559, 8.223, -13.253], [-3.553, 10.237, -13.067], [-5.703, 6.082, -13.039], [-1.649, 4.025, -12.965], [-1.747, 1.503, -12.452], [2.622, 7.083, -12.081], [-3.393, 7.612, -12.123], [-3.919, 4.583, -11.991], [-5.78, 8.724, -11.867], [0.384, 0.448, -11.78], [-4.088, 2.058, -11.359], [-0.67, 7.773, -10.917], [-2.433, 10.978, -10.498], [-2.262, 5.65, -10.453], [-6.258, 6.524, -10.349], [-1.901, 3.036, -9.951], [2.016, 5.914, -9.667], [-0.085, 10.419, -8.757], [0.099, 2.1, -8.567], [-4.097, 6.183, -8.774], [-0.35, 6.163, -8.614], [-4.036, 10.37, -8.453], [-4.197, 4.188, -7.341], [-4.057, 8.192, -7.282], [-0.006, 0.006, -7.191], [0.008, 4.124, -7.153], [-0.037, 8.333, -7.334], [-6.218, 4.166, -5.901], [-6.167, 8.318, -5.92], [2.03, 8.314, -5.936], [-2.126, 4.144, -5.914], [-2.039, 8.304, -5.888], [-2.078, 10.389, -4.298], [-6.233, 6.233, -4.298], [2.078, 6.233, -4.298], [-2.078, 2.078, -4.298], [-2.078, 6.233, -4.298], [-4.156, 2.078, -2.695], [-4.156, 6.233, -2.695], [-4.156, 10.389, -2.695], [0.0, 2.078, -2.695], [0.0, 6.233, -2.695], [-4.156, 4.156, -1.348], [-4.156, 8.311, -1.348], [0.0, 0.0, -1.348], [0.0, 4.156, -1.348], [0.0, 8.311, -1.348], [-6.233, 4.156, 0.0], [-6.233, 8.311, 0.0], [2.078, 8.311, 0.0], [-2.078, 4.156, 0.0], [-2.078, 8.311, 0.0], [-2.078, 10.389, 1.603], [-6.233, 6.233, 1.603], [2.078, 6.233, 1.603], [-2.078, 2.078, 1.603], [-2.078, 6.233, 1.603], [-4.156, 2.078, 3.206], [-4.156, 6.233, 3.206], [-4.156, 10.389, 3.206], [0.0, 2.078, 3.206], [0.0, 6.233, 3.206], [-4.156, 4.156, 4.554], [-4.156, 8.311, 4.554], [0.0, 0.0, 4.554], [0.0, 4.156, 4.554], [0.0, 8.311, 4.554], [-6.24, 4.156, 5.916], [-6.236, 8.316, 5.898], [2.083, 8.303, 5.918], [-2.078, 4.143, 5.898], [-2.074, 8.295, 5.898], [-2.084, 10.368, 7.494], [-2.084, 6.215, 7.5], [-6.267, 6.251, 7.505], [-2.068, 2.078, 7.512], [2.094, 6.222, 7.521], [-4.176, 6.292, 9.087], [-4.159, 2.088, 9.095], [-0.002, 6.174, 9.106], [-4.135, 10.327, 9.145], [-0.009, 2.081, 9.164], [-0.032, 8.28, 10.374], [-4.17, 4.218, 10.382], [-8.244, 4.114, 10.434], [0.051, 4.148, 10.558], [-4.168, 8.277, 10.569], [2.091, 8.162, 11.682], [-2.145, 4.316, 11.765], [-2.02, 8.415, 11.842], [-6.196, 4.15, 11.83], [-6.212, 8.198, 12.006], [-2.646, 2.03, 12.895], [1.792, 6.273, 13.479], [-1.704, 10.459, 13.564], [-1.438, 6.576, 13.603], [-6.359, 5.99, 13.74], [-3.429, 4.844, 13.989], [-7.888, 4.006, 14.967], [-5.626, 8.211, 15.003], [0.098, 5.113, 15.2], [-3.741, 2.018, 15.226], [-3.79, 9.868, 15.346], [-1.872, 3.693, 15.565], [-3.7, 6.805, 15.611], [2.477, 9.127, 15.725], [0.384, 2.439, 16.233], [-1.862, 8.606, 16.362], [2.383, 6.668, 16.331], [-3.901, 4.52, 16.729], [-6.452, 4.605, 16.869], [-0.309, 6.795, 16.863], [1.582, 4.427, 17.252], [-0.748, 10.643, 17.378], [-3.298, 10.716, 17.832], [0.928, 8.738, 17.777], [-1.099, 4.506, 17.904], [-5.303, 6.628, 17.902], [-1.117, 1.976, 18.312], [-3.258, 8.2, 18.379], [-3.225, 5.442, 18.89], [2.893, 7.473, 18.765], [-1.161, 7.039, 19.316], [-7.421, 4.931, 19.29], [-3.273, 2.88, 19.331], [-5.358, 9.121, 19.38], [0.349, 5.021, 19.91], [-1.794, 11.22, 19.899], [0.019, 9.001, 20.25], [-6.241, 6.905, 20.299], [-0.567, 2.822, 20.771], [-2.661, 9.024, 20.829], [1.507, 6.969, 20.907], [-4.752, 4.881, 20.866], [-0.543, 0.268, 21.356], [-2.635, 6.518, 21.406], [-2.688, 3.698, 21.776], [-4.794, 9.89, 21.834], [-0.604, 5.306, 22.351], [-2.698, 11.481, 22.377], [1.484, 9.491, 22.287], [-4.77, 7.38, 22.405], [0.886, 3.292, 22.878], [-1.129, 9.502, 22.843], [0.567, 7.3, 23.351], [-5.688, 5.185, 23.26], [0.022, 1.087, 23.776], [-2.075, 7.346, 23.805], [2.038, 5.247, 23.915], [-4.134, 3.188, 23.854], [-4.182, 11.047, 24.44], [-2.075, 4.85, 24.447], [-2.077, 1.972, 24.685], [-4.176, 8.28, 24.843]]}, "structure_relaxed_in_r2scan": {"lattice_angstrom": [[4.156, 8.311, 0.0], [-8.311, 4.156, 0.0], [-0.002, 1.696, 39.793]], "species": ["Pd", "Pd", "Pd", "Pd", "Ge", "Ge", "Ge", "Ge", "Pd", "Pd", "Pd", "Pd", "Ge", "Ge", "In", "Ge", "Pd", "Pd", "Pd", "In", "In", "Pd", "In", "In", "In", "As", "As", "As", "As", "As", "Al", "Al", "Al", "Al", "Al", "As", "As", "As", "As", "As", "In", "In", "In", "In", "In", "As", "As", "As", "As", "As", "Al", "Al", "Al", "Al", "Al", "As", "As", "As", "As", "As", "In", "In", "In", "In", "In", "As", "As", "As", "As", "As", "Al", "Al", "Al", "Al", "Al", "As", "As", "As", "As", "As", "In", "In", "In", "In", "In", "As", "As", "As", "As", "As", "Al", "Al", "Al", "Al", "Al", "As", "As", "As", "As", "As", "In", "In", "In", "In", "In", "Pd", "Pd", "Pd", "Pd", "Pd", "Ge", "Ge", "Ge", "Ge", "Pd", "Pd", "Pd", "Pd", "Ge", "Ge", "Ge", "Ge", "Pd", "Pd", "Pd", "Pd", "Ge", "Ge", "Ge", "Ge", "Pd", "Pd", "Pd", "Pd", "Ge", "Ge", "Ge", "Ge", "Pd", "Pd", "Pd", "Pd", "Ge", "Ge", "Ge", "Ge", "Pd", "Pd", "Pd", "Pd", "Ge", "Ge", "Ge", "Ge", "Pd", "Pd", "Pd", "Pd", "Ge", "Ge", "Ge", "Ge"], "cartesian_positions_angstrom": [[-2.129, 8.187, -14.594], [-4.243, 4.103, -14.56], [-0.092, 1.923, -14.491], [2.008, 6.078, -14.388], [-6.868, 4.093, -13.984], [-0.692, 6.167, -13.862], [-1.044, 10.202, -13.575], [0.895, 3.916, -13.441], [0.555, 8.241, -13.255], [-3.536, 10.214, -13.051], [-5.709, 6.075, -13.017], [-1.628, 4.049, -12.903], [-1.724, 1.496, -12.472], [2.634, 7.094, -12.081], [-3.393, 7.598, -12.082], [-3.917, 4.601, -11.974], [-5.749, 8.741, -11.886], [0.404, 0.426, -11.777], [-4.067, 2.063, -11.365], [-0.657, 7.77, -10.933], [-2.436, 10.9, -10.536], [-2.274, 5.685, -10.406], [-6.267, 6.508, -10.362], [-1.92, 3.069, -9.976], [2.033, 5.896, -9.677], [-0.075, 10.41, -8.745], [0.071, 2.117, -8.581], [-4.128, 6.194, -8.753], [-0.321, 6.174, -8.604], [-4.02, 10.386, -8.441], [-4.212, 4.187, -7.346], [-4.064, 8.203, -7.277], [-0.021, 0.022, -7.201], [-0.005, 4.124, -7.153], [-0.032, 8.328, -7.326], [-6.233, 4.168, -5.898], [-6.178, 8.316, -5.914], [2.028, 8.315, -5.924], [-2.139, 4.147, -5.908], [-2.039, 8.308, -5.884], [-2.078, 10.389, -4.298], [-6.233, 6.233, -4.298], [2.078, 6.233, -4.298], [-2.078, 2.078, -4.298], [-2.078, 6.233, -4.298], [-4.156, 2.078, -2.695], [-4.156, 6.233, -2.695], [-4.156, 10.389, -2.695], [0.0, 2.078, -2.695], [0.0, 6.233, -2.695], [-4.156, 4.156, -1.348], [-4.156, 8.311, -1.348], [0.0, 0.0, -1.348], [0.0, 4.156, -1.348], [0.0, 8.311, -1.348], [-6.233, 4.156, 0.0], [-6.233, 8.311, 0.0], [2.078, 8.311, 0.0], [-2.078, 4.156, 0.0], [-2.078, 8.311, 0.0], [-2.078, 10.389, 1.603], [-6.233, 6.233, 1.603], [2.078, 6.233, 1.603], [-2.078, 2.078, 1.603], [-2.078, 6.233, 1.603], [-4.156, 2.078, 3.206], [-4.156, 6.233, 3.206], [-4.156, 10.389, 3.206], [0.0, 2.078, 3.206], [0.0, 6.233, 3.206], [-4.156, 4.156, 4.554], [-4.156, 8.311, 4.554], [0.0, 0.0, 4.554], [0.0, 4.156, 4.554], [0.0, 8.311, 4.554], [-6.239, 4.154, 5.913], [-6.236, 8.321, 5.896], [2.083, 8.304, 5.917], [-2.079, 4.142, 5.9], [-2.075, 8.292, 5.895], [-2.088, 10.363, 7.495], [-2.08, 6.213, 7.502], [-6.264, 6.251, 7.501], [-2.07, 2.076, 7.52], [2.102, 6.224, 7.529], [-4.178, 6.285, 9.074], [-4.168, 2.074, 9.091], [0.002, 6.162, 9.101], [-4.13, 10.325, 9.15], [-0.002, 2.08, 9.155], [-0.033, 8.263, 10.382], [-4.191, 4.21, 10.374], [-8.235, 4.117, 10.445], [0.053, 4.138, 10.564], [-4.156, 8.262, 10.578], [2.094, 8.166, 11.686], [-2.156, 4.314, 11.726], [-2.017, 8.384, 11.847], [-6.191, 4.143, 11.849], [-6.205, 8.208, 12.0], [-2.664, 2.047, 12.892], [1.804, 6.291, 13.504], [-1.714, 10.424, 13.593], [-1.426, 6.493, 13.572], [-6.442, 5.994, 13.756], [-3.466, 4.814, 13.962], [-7.882, 3.957, 15.01], [-5.593, 8.194, 14.982], [0.137, 5.114, 15.216], [-3.723, 2.013, 15.234], [-3.776, 9.82, 15.361], [-1.844, 3.694, 15.54], [-3.644, 6.826, 15.606], [2.513, 9.14, 15.786], [0.415, 2.412, 16.264], [-1.82, 8.602, 16.406], [2.379, 6.652, 16.315], [-3.885, 4.536, 16.671], [-6.416, 4.597, 16.873], [-0.285, 6.785, 16.902], [1.611, 4.398, 17.24], [-0.73, 10.653, 17.396], [-3.289, 10.701, 17.826], [0.931, 8.72, 17.81], [-1.101, 4.508, 17.874], [-5.276, 6.604, 17.937], [-1.108, 1.986, 18.332], [-3.244, 8.184, 18.396], [-3.207, 5.414, 18.866], [2.92, 7.461, 18.752], [-1.151, 7.023, 19.352], [-7.416, 4.92, 19.309], [-3.242, 2.875, 19.365], [-5.35, 9.12, 19.357], [0.366, 4.991, 19.88], [-1.765, 11.22, 19.881], [-0.006, 9.017, 20.261], [-6.252, 6.922, 20.309], [-0.558, 2.81, 20.823], [-2.671, 9.038, 20.826], [1.499, 6.981, 20.859], [-4.742, 4.902, 20.84], [-0.59, 0.266, 21.324], [-2.663, 6.536, 21.398], [-2.683, 3.721, 21.794], [-4.804, 9.912, 21.822], [-0.617, 5.357, 22.31], [-2.722, 11.529, 22.312], [1.462, 9.509, 22.273], [-4.774, 7.408, 22.399], [0.888, 3.348, 22.873], [-1.15, 9.54, 22.842], [0.548, 7.324, 23.326], [-5.695, 5.207, 23.235], [0.006, 1.135, 23.702], [-2.105, 7.382, 23.793], [2.028, 5.288, 23.911], [-4.173, 3.226, 23.844], [-4.196, 11.091, 24.4], [-2.091, 4.888, 24.408], [-2.082, 2.006, 24.652], [-4.189, 8.325, 24.841]]}}, {"contact_face": "(010)", "contact_strains_percent": [1.7, -6.5], "area_angstrom2": 69.1, "formula": "Al16As32Ge28In21Pd32", "electron_barrier_eV": 0.62, "hole_barrier_eV": 0.74, "interface_energy_J_per_m2": 0.83, "rough_electron_barriers_at_the_semiconductors_upper_and_lower_faces_from_the_field_in_its_middle_eV": [0.77, 0.46], "k_mesh": [4, 4, 1], "largest_force_eV_per_angstrom": 0.057, "relaxation_settled": true, "thickest_mixed_layer_angstrom": 0.3, "contact_atoms": 60, "contact_atoms_over_3.6_angstrom_from_the_semiconductors": 36, "structure_from_the_learned_potential": {"lattice_angstrom": [[8.311, 0.0, 0.0], [0.0, 8.311, 0.0], [-0.518, 1.728, 39.233]], "species": ["Pd", "Pd", "Pd", "Pd", "Ge", "Ge", "Ge", "Ge", "Pd", "Pd", "Ge", "Pd", "Pd", "In", "In", "In", "As", "As", "As", "As", "In", "Al", "Al", "Al", "Al", "As", "As", "As", "As", "In", "In", "In", "In", "As", "As", "As", "As", "Al", "Al", "Al", "Al", "As", "As", "As", "As", "In", "In", "In", "In", "As", "As", "As", "As", "Al", "Al", "Al", "Al", "As", "As", "As", "As", "In", "In", "In", "In", "As", "As", "As", "As", "Al", "Al", "Al", "Al", "As", "As", "As", "As", "In", "In", "In", "In", "In", "Ge", "Ge", "Ge", "Pd", "Pd", "Pd", "Pd", "Pd", "Pd", "Ge", "Ge", "Pd", "Ge", "Ge", "Pd", "Ge", "Ge", "Pd", "Pd", "Pd", "Pd", "Ge", "Ge", "Pd", "Pd", "Pd", "Pd", "Ge", "Ge", "Ge", "Ge", "Ge", "Ge", "Pd", "Pd", "Pd", "Pd", "Ge", "Ge", "Pd", "Pd", "Pd", "Pd", "Ge", "Ge", "Ge", "Ge"], "cartesian_positions_angstrom": [[2.268, 2.246, -12.752], [0.758, 4.812, -12.708], [6.325, 6.447, -12.78], [4.824, 0.68, -12.71], [3.803, 6.5, -12.491], [0.523, 7.274, -12.565], [4.663, 3.166, -12.53], [8.025, 2.473, -12.643], [4.605, 4.882, -10.718], [2.053, 6.3, -10.538], [6.504, 8.229, -11.043], [0.5, 0.802, -10.947], [6.297, 2.334, -10.631], [7.333, 4.794, -10.733], [3.125, 0.5, -10.639], [2.147, 3.472, -10.29], [3.626, 6.186, -8.496], [4.403, 2.087, -8.801], [8.293, 2.256, -8.826], [0.326, 6.223, -8.556], [6.081, 6.786, -8.958], [0.08, 0.16, -7.354], [0.021, 4.159, -7.226], [4.138, 8.429, -7.254], [4.11, 4.064, -7.274], [6.281, 0.003, -5.967], [6.212, 4.157, -5.938], [2.081, 0.04, -5.904], [2.076, 4.109, -5.871], [6.233, 6.233, -4.298], [6.233, 2.078, -4.298], [2.078, 6.233, -4.298], [2.078, 2.078, -4.298], [0.0, 6.233, -2.695], [0.0, 2.078, -2.695], [4.156, 6.233, -2.695], [4.156, 2.078, -2.695], [0.0, 0.0, -1.348], [0.0, 4.156, -1.348], [4.156, 8.311, -1.348], [4.156, 4.156, -1.348], [6.233, 0.0, 0.0], [6.233, 4.156, 0.0], [2.078, 0.0, 0.0], [2.078, 4.156, 0.0], [6.233, 6.233, 1.603], [6.233, 2.078, 1.603], [2.078, 6.233, 1.603], [2.078, 2.078, 1.603], [0.0, 6.233, 3.206], [0.0, 2.078, 3.206], [4.156, 6.233, 3.206], [4.156, 2.078, 3.206], [0.0, 0.0, 4.554], [0.0, 4.156, 4.554], [4.156, 8.311, 4.554], [4.156, 4.156, 4.554], [6.234, -0.004, 5.909], [6.234, 4.152, 5.9], [2.077, -0.005, 5.902], [2.077, 4.143, 5.898], [2.069, 6.222, 7.498], [6.231, 6.224, 7.513], [2.075, 2.07, 7.512], [6.23, 2.081, 7.512], [4.143, 6.211, 9.11], [0.004, 6.217, 9.121], [-0.0, 2.08, 9.125], [4.154, 2.078, 9.125], [4.139, 8.292, 10.439], [-0.001, -0.008, 10.452], [4.136, 4.152, 10.489], [0.024, 4.15, 10.494], [6.214, 8.225, 11.793], [2.074, -0.002, 11.788], [6.239, 4.124, 11.806], [2.08, 4.155, 11.897], [6.094, 1.955, 13.433], [6.257, 6.188, 13.535], [2.112, 2.003, 13.546], [2.038, 6.292, 13.551], [7.612, 3.845, 15.146], [4.397, 4.889, 15.281], [0.155, 0.728, 15.291], [3.477, 8.064, 15.329], [4.264, 2.257, 15.414], [0.085, 6.48, 15.44], [1.992, 4.06, 15.496], [6.003, 8.16, 15.563], [1.68, 8.198, 17.241], [5.779, 4.046, 17.282], [2.584, 2.298, 17.259], [1.803, 5.724, 17.262], [4.224, 6.592, 17.322], [6.708, 6.428, 17.276], [5.997, 1.583, 17.29], [0.118, 2.398, 17.375], [3.378, 8.286, 19.126], [7.532, 4.115, 19.122], [4.283, 2.387, 19.153], [0.135, 6.536, 19.138], [5.88, 8.135, 19.136], [1.722, 3.991, 19.153], [4.13, 4.876, 19.161], [-0.008, 0.694, 19.167], [5.832, 4.015, 20.996], [1.677, 8.165, 21.007], [4.255, 6.6, 21.003], [0.096, 2.433, 20.998], [5.993, 1.525, 20.994], [1.835, 5.683, 21.009], [6.741, 6.431, 21.001], [2.578, 2.275, 21.001], [3.389, 8.288, 22.871], [7.54, 4.137, 22.859], [4.284, 2.411, 22.851], [0.136, 6.559, 22.875], [5.871, 8.136, 22.857], [1.704, 3.971, 22.869], [4.126, 4.896, 22.865], [-0.016, 0.733, 22.873], [5.82, 4.053, 24.698], [1.693, 8.198, 24.723], [4.238, 6.578, 24.729], [0.069, 2.432, 24.728], [5.989, 1.57, 24.668], [1.856, 5.7, 24.691], [6.742, 6.456, 24.741], [2.57, 2.285, 24.708]]}, "structure_relaxed_in_r2scan": {"lattice_angstrom": [[8.311, 0.0, 0.0], [0.0, 8.311, 0.0], [-0.509, 1.725, 39.25]], "species": ["Pd", "Pd", "Pd", "Pd", "Ge", "Ge", "Ge", "Ge", "Pd", "Pd", "Ge", "Pd", "Pd", "In", "In", "In", "As", "As", "As", "As", "In", "Al", "Al", "Al", "Al", "As", "As", "As", "As", "In", "In", "In", "In", "As", "As", "As", "As", "Al", "Al", "Al", "Al", "As", "As", "As", "As", "In", "In", "In", "In", "As", "As", "As", "As", "Al", "Al", "Al", "Al", "As", "As", "As", "As", "In", "In", "In", "In", "As", "As", "As", "As", "Al", "Al", "Al", "Al", "As", "As", "As", "As", "In", "In", "In", "In", "In", "Ge", "Ge", "Ge", "Pd", "Pd", "Pd", "Pd", "Pd", "Pd", "Ge", "Ge", "Pd", "Ge", "Ge", "Pd", "Ge", "Ge", "Pd", "Pd", "Pd", "Pd", "Ge", "Ge", "Pd", "Pd", "Pd", "Pd", "Ge", "Ge", "Ge", "Ge", "Ge", "Ge", "Pd", "Pd", "Pd", "Pd", "Ge", "Ge", "Pd", "Pd", "Pd", "Pd", "Ge", "Ge", "Ge", "Ge"], "cartesian_positions_angstrom": [[2.288, 2.247, -12.806], [0.792, 4.813, -12.75], [6.31, 6.458, -12.831], [4.796, 0.675, -12.751], [3.778, 6.49, -12.542], [0.526, 7.278, -12.558], [4.684, 3.164, -12.552], [8.04, 2.468, -12.682], [4.607, 4.893, -10.757], [2.051, 6.297, -10.518], [6.512, 8.249, -11.092], [0.503, 0.843, -10.97], [6.284, 2.372, -10.6], [7.335, 4.805, -10.832], [3.114, 0.517, -10.679], [2.156, 3.47, -10.337], [3.656, 6.155, -8.496], [4.395, 2.088, -8.77], [8.272, 2.203, -8.813], [0.309, 6.228, -8.551], [6.083, 6.743, -9.065], [0.07, 0.132, -7.342], [0.008, 4.138, -7.244], [4.157, 8.398, -7.261], [4.105, 4.044, -7.245], [6.282, 0.006, -5.939], [6.211, 4.161, -5.924], [2.09, 0.036, -5.904], [2.058, 4.114, -5.867], [6.233, 6.233, -4.298], [6.233, 2.078, -4.298], [2.078, 6.233, -4.298], [2.078, 2.078, -4.298], [0.0, 6.233, -2.695], [0.0, 2.078, -2.695], [4.156, 6.233, -2.695], [4.156, 2.078, -2.695], [0.0, 0.0, -1.348], [0.0, 4.156, -1.348], [4.156, 8.311, -1.348], [4.156, 4.156, -1.348], [6.233, 0.0, 0.0], [6.233, 4.156, 0.0], [2.078, 0.0, 0.0], [2.078, 4.156, 0.0], [6.233, 6.233, 1.603], [6.233, 2.078, 1.603], [2.078, 6.233, 1.603], [2.078, 2.078, 1.603], [0.0, 6.233, 3.206], [0.0, 2.078, 3.206], [4.156, 6.233, 3.206], [4.156, 2.078, 3.206], [0.0, 0.0, 4.554], [0.0, 4.156, 4.554], [4.156, 8.311, 4.554], [4.156, 4.156, 4.554], [6.233, -0.007, 5.91], [6.232, 4.152, 5.901], [2.078, -0.008, 5.904], [2.075, 4.139, 5.901], [2.068, 6.216, 7.503], [6.23, 6.221, 7.52], [2.075, 2.064, 7.518], [6.226, 2.077, 7.512], [4.14, 6.189, 9.103], [0.002, 6.206, 9.11], [-0.008, 2.063, 9.108], [4.153, 2.06, 9.116], [4.11, 8.269, 10.436], [-0.013, -0.02, 10.452], [4.152, 4.128, 10.496], [0.027, 4.129, 10.48], [6.188, 8.207, 11.779], [2.048, -0.022, 11.811], [6.264, 4.1, 11.826], [2.083, 4.141, 11.874], [6.126, 1.927, 13.45], [6.264, 6.19, 13.538], [2.173, 2.011, 13.546], [2.112, 6.257, 13.573], [7.577, 3.912, 15.252], [4.377, 4.933, 15.291], [0.082, 0.781, 15.298], [3.443, 8.097, 15.382], [4.277, 2.308, 15.425], [0.075, 6.542, 15.421], [1.958, 4.072, 15.501], [5.965, 8.191, 15.578], [1.675, 8.213, 17.251], [5.785, 4.048, 17.308], [2.596, 2.299, 17.268], [1.809, 5.747, 17.259], [4.238, 6.599, 17.333], [6.713, 6.44, 17.289], [5.995, 1.59, 17.316], [0.126, 2.399, 17.384], [3.386, 8.296, 19.121], [7.536, 4.126, 19.12], [4.284, 2.396, 19.157], [0.141, 6.533, 19.141], [5.892, 8.137, 19.157], [1.74, 4.009, 19.126], [4.14, 4.89, 19.163], [0.004, 0.694, 19.172], [5.846, 4.028, 21.017], [1.694, 8.185, 21.006], [4.243, 6.6, 21.013], [0.096, 2.436, 20.983], [5.993, 1.534, 21.003], [1.831, 5.694, 20.996], [6.729, 6.445, 20.99], [2.575, 2.297, 20.99], [3.398, 8.281, 22.874], [7.559, 4.12, 22.864], [4.288, 2.394, 22.848], [0.135, 6.545, 22.852], [5.886, 8.131, 22.88], [1.723, 3.979, 22.859], [4.137, 4.898, 22.864], [-0.007, 0.731, 22.851], [5.829, 4.068, 24.692], [1.69, 8.215, 24.707], [4.236, 6.572, 24.745], [0.062, 2.423, 24.724], [5.979, 1.579, 24.661], [1.857, 5.704, 24.668], [6.762, 6.467, 24.744], [2.569, 2.283, 24.686]]}}], "notes_on_the_results": {"notes": ["in 2 of its 4 cells the two crystals have mixed, so the interface isn't abrupt: the barrier there is that of the mixed layer found, and not of the contact's own crystal and face, and the interface energy includes the heat of that reaction, as far as this thin cell and short search let it go", "the search could add or remove atoms at the chemical potentials given, as if from a reservoir, and the interface energy includes what that gained; had the two crystals been their only source, with pure elements left over or the alloy's proportions shifted, the same cells would give 1.31 J/m², or less if those elements reacted in turn", "along (001) this ordered alloy is a stack of pure planes, and the search tried only three of each face's four endings, so which parent compound's layer meets the contact, and a surplus of up to a plane, may come from that limit or from only a slight preference"]}, "run_times": ["structure search with the learned potential PET-MAD, 7 runs (129 to 216 atoms): 605 to 1,299 s each on 16 vCPUs (AMD EPYC).", "r²SCAN relaxation in our DFT code, 2 runs (203 to 216 atoms): 177 to 434 s each on 60 vCPUs (Intel Xeon).", "r²SCAN single point in our DFT code (216 atoms): 916 s on 60 vCPUs (Intel Xeon).", "r²SCAN single point in our DFT code, 2 runs (162 to 203 atoms): 229 to 259 s each on 60 vCPUs (Intel Xeon).", "r²SCAN relaxation in our DFT code, 2 runs (129 to 162 atoms): 169 to 260 s each on 16 vCPUs (AMD EPYC).", "r²SCAN single point in our DFT code (129 atoms): 243 s on 16 vCPUs (Intel Xeon)."]}